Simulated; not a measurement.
{"formula": "Hf5Ga3S", "space_group": "P6_3/mcm", "property": "optical response and colour of a metal", "method": {"name": "r²SCAN", "program": "dft", "known_error": "In our tests on 21 metals, its reflectance near 633 nm missed the measured one by 4 percentage points in the median, but by 19 to 28 in copper, TiN and AuAl₂, and in an earlier test by 38 in VN."}, "notes": ["The spectrum is that of independent particles, without local fields or spin–orbit coupling. The free electrons' damping isn't calculated, but taken as 0.1 eV. The transitions between bands are smeared by 0.1 eV, and their lifetimes, which would smooth peaks and dips, are left out.", "A reflectance is a flat surface's at normal incidence, and the colour is that of its mirror reflection in daylight. They and ε are means over polarisations. The film is free-standing and has that mean ε, and the sunlight is AM1.5G. The sphere is far smaller than the wavelength, and a value for a range is a mean over photon energy.", "The lowest plasmon is taken as the first energy at which ε₁ rises through zero with an ε₂ under 2, or under 5 if that zero is sharp. The strongest peak of energy loss can lie far higher. Over 8 eV ε₁ often grazes zero, so the plasmon can be many eV wide, and another zero could have counted. Its energy hasn't been tested against measurement."], "structure": {"cell": {"a": 8.065, "c": 5.884}, "sites": [["Hf", "4d", "1/3", "2/3", 0], ["Hf", "6g", 0.2577, 0, 0.25], ["Ga", "6g", 0.6033, 0, 0.25], ["S", "2b", 0, 0, 0]], "relaxed_in": "r²SCAN", "starting_structure": "a guess, made by putting other elements into another crystal's structure, and relaxing or resizing it with learned potentials"}, "values": {"unscreened_plasma_energy_of_free_electrons_eV": 2.59, "least_unscreened_plasma_energy_over_polarisations_eV": 2.49, "polarisation_of_plasmon_and_onset": "along c", "lowest_plasmon_eV": 18.14, "interband_onset_eV": null, "reflectance_percent": {"450 nm": 46, "550 nm": 51, "633 nm": 53, "650 nm": 53}, "permittivity_at_633_nm": {"ε1": 3.4, "ε2": 22}, "interband_ε2": {"0.5 eV": 52, "0.75 eV": 38, "1 eV": 22, "1.25 eV": 20, "1.5 eV": 21, "2 eV": 20, "3 eV": 13, "5 eV": 11}, "colour_CIELAB": {"L*": 76, "a*": 0, "b*": 4, "C*": 4}, "sunlight_absorbed_by_an_opaque_piece_percent": 48, "daylight_through_a_10_nm_film_percent": 24, "width_of_hyperbolic_range_eV": 0.0, "absorption_of_a_small_sphere_in_water_um2_per_um3": {"400 to 700 nm": 14, "700 to 1350 nm": 5.0}, "mean_interband_ε2_from_800_to_2500_nm": 29}, "ground_state": {"method": "r²SCAN", "program": "dft", "energy_above_hull_meV_per_atom": 0, "magnetic_order": "none"}, "notes_on_the_results": {"notes": ["The free electrons' plasma energy is 2.59 eV (2.5 across c and 2.8 along c). The plasmon is given for light polarised along c, where the crystal conducts best. That polarisation's ε₁ first rises through zero at 0.42 eV, but with an ε₂ of 56 that is too damped to count as a plasmon. The lowest zero that is sharp, or has little loss, is the plasmon at 18.14 eV.", "Up to 8 eV, the mean ε₂ of the transitions between bands has a local peak of 24 at 1.8 eV. For light polarised along c, the ε₂ of the transitions between bands is already over 1 at 0.3 eV, the lowest energy that is looked at, so no onset is given. A clear window, in which it stays under 1 just above the plasmon, is looked for only where the plasmon lies under 5 eV.", "The absorption of a small sphere of it in water has no strong, clear peak between 0.5 and 5 eV, but rises to 43 μm² per μm³ by 5 eV. The sphere's plasmon needs ε₁ near −3.5 and a small ε₂.", "From 4.56 eV to 5.98 eV, ε₁ is negative for one polarisation and positive for another, and that is the widest of several such stretches. But to count as hyperbolic it has to be larger in size than ε₂ in both, and no such range is 0.05 eV wide. Within that stretch it comes nearest at 4.72 eV, where ε is 2.4 + 11i across c and −2.9 + 13i along c."]}, "run_times": {"this_property": ["r²SCAN single point with independent-particle optics (18 atoms, 288 k-points, 324 bands, k·p interpolation between the k-points): 2.3 min on 4 vCPUs (AMD EPYC)."]}}